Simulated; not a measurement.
{"formula": "Mn3Fe2Ti(PO4)6", "space_group": "P1", "property": "refractive index and optical absorption", "method": {"name": "r²SCAN+U by independent particles, moved to HSE06's gap, without excitons, local fields, phonons or spin–orbit coupling", "program": "dft", "known_error": "We have no test on magnets, and in our tests on 54 other crystals with direct gaps over 1.2 eV, it missed the refractive index measured below the gap by 3% on average."}, "notes": ["HSE06 can hold up moments and open a false gap in a compound that is really a metal, as many with one d electron or a mixed valence are.", "The onsets share the error of HSE06's gap. In our tests on 44 magnetic insulators of 3d metals, HSE06 missed the measured gap, mostly an edge of absorption, by 0.7 eV on average, and was usually too wide.", "Coordinates of k are in the reciprocal axes of the conventional cell.", "The remaining notes are on the crystal's structure and ground state.", "In our tests on oxides, the gap in r²SCAN with a U missed measured ones by 0.5 eV on average, and was about as often too wide as too narrow.", "r²SCAN+U can choose the wrong magnetic order, or give one to a crystal that really has none.", "With a U, an order of the d orbitals can distort a crystal far more than it really does."], "caution": "Some of these results are doubtful; see the notes after them.", "values": {"refractive_index_at_long_wavelengths": 1.91, "electronic_permittivity": 3.65, "refractive_index_at_589_nm": 2.09, "refractive_index_at_589_nm_by_polarisation": {"at 5° from b": 2.0, "at 6° from a": 2.05, "nearly perpendicular to the ab plane": 2.23}, "birefringence_at_long_wavelengths": 0.047, "birefringence_at_589_nm": 0.23, "abbe_number": null, "onset_of_direct_absorption_at_1_per_μm_eV": 2.32, "onset_above_band_gap_eV": 1.11, "onset_of_direct_absorption_at_10_per_μm_eV": 2.41, "direct_absorption_at_589_nm_per_μm": 0, "efficiency_of_an_ideal_solar_cell_0.5_μm_thick_by_direct_absorption_percent": 6.8}, "structure": {"cell": {"a": 8.26, "b": 8.45, "c": 8.547, "alpha": 119.59, "beta": 118.65, "gamma": 90.03}, "sites": [["Mn", "1a", 0, 0, 0], ["Mn", "1a", 0.1453, 0.7113, 0.4228], ["Mn", "1a", 0.6409, 0.2084, 0.414], ["Fe", "1a", 0.0731, 0.3537, 0.7048], ["Fe", "1a", 0.5725, 0.8546, 0.7066], ["Ti", "1a", 0.504, 0.4947, 0.9942], ["P", "1a", 0.3163, 0.0953, 0.9054], ["P", "1a", 0.3195, 0.3983, 0.501], ["P", "1a", 0.3185, 0.8142, 0.207], ["P", "1a", 0.8125, 0.5974, 0.4882], ["P", "1a", 0.8262, 0.8973, 0.2127], ["P", "1a", 0.842, 0.3207, 0.9301], ["O", "1a", 0.0043, 0.67, 0.5231], ["O", "1a", 0.0103, 0.8579, 0.3335], ["O", "1a", 0.0136, 0.4803, 0.1535], ["O", "1a", 0.1291, 0.0383, 0.8833], ["O", "1a", 0.1347, 0.846, 0.078], ["O", "1a", 0.1382, 0.2441, 0.2992], ["O", "1a", 0.3058, 0.2624, 0.8739], ["O", "1a", 0.3111, 0.4301, 0.6929], ["O", "1a", 0.3118, 0.6167, 0.0404], ["O", "1a", 0.3304, 0.9309, 0.7183], ["O", "1a", 0.3309, 0.7952, 0.385], ["O", "1a", 0.335, 0.5961, 0.5267], ["O", "1a", 0.4992, 0.1442, 0.1083], ["O", "1a", 0.5029, 0.9745, 0.3332], ["O", "1a", 0.5083, 0.3635, 0.5252], ["O", "1a", 0.6425, 0.5219, 0.2586], ["O", "1a", 0.6451, 0.7384, 0.1024], ["O", "1a", 0.6508, 0.3636, 0.8932], ["O", "1a", 0.7719, 0.7525, 0.6448], ["O", "1a", 0.8058, 0.9062, 0.0283], ["O", "1a", 0.8127, 0.1253, 0.9028], ["O", "1a", 0.8345, 0.4328, 0.5217], ["O", "1a", 0.8392, 0.0923, 0.3873], ["O", "1a", 0.8748, 0.3054, 0.7632]], "relaxed_in": "r²SCAN+U (U = 1.7 eV on Mn, 2.5 eV on Fe and 1.4 eV on Ti)", "starting_structure": "a calculated one from the Alexandria database"}, "ground_state": {"method": "r²SCAN+U", "program": "dft", "energy_above_hull_meV_per_atom": 66, "magnetic_order": "ferrimagnetic", "kind_of_order_is_decided_in_this_method": false}, "notes_on_the_results": {"notes": ["Every transition is moved up by 1.19 eV, which makes the least direct gap 2.24 eV, as in HSE06. The band gap in HSE06 is 1.21 eV, and without a phonon or the flip of a spin nothing is absorbed between the two.", "The transition across r²SCAN+U's least direct gap, at a point near k = (0, 0, 0.33), is forbidden or nearly so: its Kane energy 2|p|²/m is under 0.01 eV. No transition at that point up to 3.0 eV higher has a mean Kane energy of 1 eV.", "The polarisations' onsets lie close together: their spread, from where one reaches 1 per μm to where all do, is 0.06 eV.", "Up to 9 eV, the mean ε₂, smoothed by 0.1 eV, has peaks of 1.9 at 2.5 eV, 2.3 at 5.5 eV and 2.3 at 6.4 eV.", "The mean index doesn't rise from 656 nm to 486, where it is 2.03 and 1.80, so it has no Abbe number.", "Sunlight (AM1.5G) offers 39.3 mA/cm² above the band gap of 1.21 eV, of which a film 500 nm thick on a mirror, with no reflection at its front, absorbs 8.4 by direct transitions. With only the radiative loss of a perfect absorber with that gap, a film's efficiency would be 6.8%. That is as uncertain as the absorption near the edge.", "The shift exceeds the gap that it corrects, so the strength of the absorption near the edge is uncertain. Where that absorption is strong, the index is uncertain too, even at long wavelengths. In a magnet one shift for all transitions is crude, and those within an ion's own shell, which colour many such crystals, are missing.", "The remaining notes are on the crystal's structure and ground state.", "The crystal's relaxation began in space group R3 with 36 atoms in the primitive cell, and didn't keep that symmetry.", "The magnetic order is undecided, since the lowest states are too close to rank with confidence."]}, "run_times": {"this_property": ["HSE06 single point with band energies (36 atoms, 3×3×3 k-mesh, bands at 10 k-points, spin-polarised): 2.3 min on 32 vCPUs (AMD EPYC).", "r²SCAN+U single point with independent-particle optics (36 atoms, 5×5×5 k-mesh, 265 bands, k·p interpolation between the k-points, spin-polarised): 8.1 min on 16 vCPUs (AMD EPYC).", "r²SCAN+U single point with independent-particle optics (36 atoms, 5×5×5 k-mesh, 1 k-point for the optics, 75 empty bands, spin-polarised): 9.5 min on 16 vCPUs (AMD EPYC).", "Together these used 5.9 vCPU-hours."]}}